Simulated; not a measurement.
{"formula": "V4CrSi3", "space_group": "I4/mcm", "property": "electric field gradients and quadrupole couplings", "method": {"name": "r²SCAN", "program": "dft", "known_error": "In our tests on 74 crystals, none a known magnet or with a U, 83 quadrupole couplings lay typically 10% from the measured ones, but small ones can be far off, and in four salts with nearly degenerate d orbitals Fe's Mössbauer splittings were mostly 1.6 to 3 times too large."}, "notes": ["The gradients are for atoms at rest. Vzz is the tensor's principal value of largest size. A coupling is the size of eQVzz/h, for the isotope's tabulated quadrupole moment Q (Stone, IAEA, INDC(NDS)-0833, 2021). A site's number counts its element's sites in the structure's order.", "The gradients are those of the magnetic state, whose order, uneven filling of the orbitals or slight distortion can give a site a gradient or an asymmetry that the structure's symmetry forbids. Where it makes a site's atoms differ, the largest is given. An NQR line leaves out the hyperfine field of that order, which would split it.", "The remaining notes are on the crystal's structure and ground state.", "r²SCAN can give a metal moments that are too large, or that the real one lacks, and can choose the wrong order."], "caution": "Some of these results are doubtful; see the notes after them.", "structure": {"cell": {"a": 9.312, "c": 4.678}, "sites": [["V", "16k", 0.0765, 0.2238, 0], ["Cr", "4b", 0, 0.5, 0.25], ["Si", "4a", 0, 0, 0.25], ["Si", "8h", 0.1641, 0.6641, 0]], "relaxed_in": "r²SCAN", "starting_structure": "a guess, made by putting other elements into another crystal's structure, and relaxing or resizing it with learned potentials"}, "values": {"sites": {"V": {"Vzz_1e21_V_per_m2": -1.96, "asymmetry": 0.27, "Vzz_axis": "at right angles to c (towards a neighbouring V)", "isotope": "51V", "quadrupole_coupling_size_MHz": 2.46, "highest_NQR_line_MHz": 0.523}, "Cr": {"Vzz_1e21_V_per_m2": -2.6, "asymmetry": 0.0, "isotope": "53Cr", "quadrupole_coupling_size_MHz": 9.42, "highest_NQR_line_MHz": 4.71}, "Si1": {"Vzz_1e21_V_per_m2": 2.54, "asymmetry": 0.0}, "Si2": {"Vzz_1e21_V_per_m2": 3.01, "asymmetry": 0.16}}}, "ground_state": {"method": "r²SCAN", "program": "dft", "energy_above_hull_meV_per_atom": 0, "magnetic_order": "antiferromagnetic"}, "notes_on_the_results": {"notes": ["By Löwdin's projections, V's d orbitals hold 4.07 electrons, and dxy + dx²−y² − (dxz + dyz)/2 − dz² is −0.12, with z along the axis of Vzz. These counts move charge from anions to cations, so they compare only between sites with like neighbours, and to about 0.03 electron. A positive imbalance makes Vzz more positive, but uneven p orbitals, which aren't counted, often outweigh it.", "At Cr, Si1 and Si2, a coarser mesh of k-points may change the gradient by up to a quarter, or by 0.04 × 10²¹ V/m² where it is small."]}, "run_times": {"this_property": ["r²SCAN single point with electric field gradients, 2 runs (32 atoms, spin-polarised): 41 s (160 k-points) and 56 s (252 k-points) on 16 vCPUs (AMD EPYC).", "r²SCAN single point (32 atoms, 324 k-points, spin-polarised): 93 s on 16 vCPUs (AMD EPYC).", "Together these used 51 vCPU-minutes."]}}